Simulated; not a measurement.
{"formula": "Ga4TiO8", "space_group": "C2/m", "property": "surface energy and band edges", "of": {"face": "(2 0 -1)", "termination": "O, with Ga at 1.02 Å beneath it as cut"}, "method": {"name": "r²SCAN on a slab, with HSE06 for the band edges that are marked so", "program": "dft", "known_error": "In our tests on ten faces, ionisation energies were on average 0.4 eV off in HSE06 and 0.8 in r²SCAN, and up to 1.1 and 1.7 too low (MgO), and seven faces' affinities 0.3 and 0.4 eV off on average, and up to 0.9 and 1.2; the surface energy is untested."}, "notes": ["The band edges are the crystal's own, and leave out the face's states in the gap.", "The cut isn't flat, but goes round some atoms.", "The cut breaks 8.4 Ga–O (1.95 Å) bonds per nm², for the two new faces together.", "The slab is bare and stoichiometric. A learned potential (PET-OMat) chose its cut and starting positions, from which r²SCAN relaxed it, with its middle held. A reconstruction may have been missed.", "The remaining notes are on the crystal's structure and ground state.", "The gap in r²SCAN is typically 20 to 30% too narrow, by our tests."], "values": {"surface_energy_J_per_m2": 0.86, "ionisation_energy_eV": 9.01, "electron_affinity_eV": 6.02, "ionisation_energy_hse06_eV": 9.89, "electron_affinity_hse06_eV": 5.63, "gap_at_face_eV": 2.15, "filled_surface_states_above_valence_top_eV": 0.85, "tensile_surface_stress_averaged_over_directions_N_per_m": 1.5, "outer_atoms_move_out_from_slab_middle_A": {"O": 0.05}}, "structure": {"cell": {"a": 12.234, "b": 3.023, "c": 9.495, "beta": 124.29}, "sites": [["Ga", "4i", 0.2402, 0, 0.6362], ["Ga", "4i", 0.4642, 0, 0.2877], ["Ti", "2a", 0, 0, 0], ["O", "4i", 0.1076, 0, 0.6891], ["O", "4i", 0.1657, 0, 0.2202], ["O", "4i", 0.3547, 0, 0.5406], ["O", "4i", 0.4428, 0, 0.0794]], "relaxed_in": "r²SCAN", "starting_structure": "a calculated one from the Materials Project", "slab": {"atoms": 39, "thickness_A": 18.3, "surface_cell": {"a": 3.02, "b": 8.03, "gamma": 79.1}}}, "ground_state": {"method": "r²SCAN", "program": "dft", "energy_above_hull_meV_per_atom": 5, "magnetic_order": "none"}, "run_times": {"this_property": ["The learned potential PET-OMat, first guess at the structure, which DFT may not use (13 atoms): 12 s on 4 vCPUs (Intel Xeon).", "The learned potential PET-OMat, screening and relaxations of candidate slabs, 3 runs (at most 128 atoms): from 90 s (1 face) to 10 min (15 faces) on 16 vCPUs (AMD EPYC), summing to 14 min.", "r²SCAN relaxation in a fixed cell, 6 runs (cell with vacuum): from 12 s (26 atoms, 18 k-points, 6 steps) to 2.0 min (156 atoms, 4 k-points, 8 steps) on 16 vCPUs (AMD EPYC), summing to 4.3 min.", "r²SCAN single point, 7 runs: from 10 s (13 atoms, 112 k-points) to 27 s (13 atoms, 84 k-points) on 4 vCPUs, summing to 2.2 min.", "r²SCAN single point, 5 runs (cell with vacuum): from 13 s (39 atoms, 21 k-points) to 77 s (156 atoms, 6 k-points) on 16 vCPUs (AMD EPYC), summing to 2.9 min.", "r²SCAN single point with band energies, 3 runs (cell with vacuum): from 29 s (39 atoms, 28 k-points, bands at 31 k-points) to 2.4 min (156 atoms, 6 k-points, bands at 14 k-points) on 16 vCPUs (AMD EPYC), summing to 3.4 min.", "r²SCAN single point with band energies, 2 runs (13 atoms, bands at 1 k-point): 7 s (81 k-points) and 7 s (54 k-points) on 4 vCPUs (AMD EPYC).", "HSE06 single point with band energies (13 atoms, 81 k-points, bands at 1 k-point): 24 s on 16 vCPUs (AMD EPYC).", "HSE06 single point, 2 runs (26 atoms, 8 k-points, cell with vacuum): 2.0 to 2.9 min each on 16 vCPUs (AMD EPYC).", "HSE06 single point (104 atoms, 4 k-points, cell with vacuum): 2.8 h on 32 vCPUs (AMD EPYC).", "Together these used 99 vCPU-hours.", "These runs were for 3 cuts of its faces together."]}}